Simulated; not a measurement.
{"formula": "CdAl2S4", "space_group": "I-4", "property": "lattice thermal conductivity", "of": {"temperature_K": 300}, "method": {"name": "the phonons' Boltzmann equation with three-phonon, four-phonon and isotope scattering, and wave-like tunnelling between branches, on forces from r²SCAN", "program": "The DFT code, phono3py 4.13 and FourPhonon 1.3, with our own scripts for the force constants", "known_error": "In our test of r²SCAN near 300 K on 44 crystals that are bonded in three dimensions, it lay typically 13% above single crystals' measured values and 50% above polycrystals', and one in ten was off by a factor of 2."}, "notes": ["The conductivity is a mean over directions, for the perfect lattice as it is at 0 K, whether or not that survives to this temperature.", "The force constants were fitted to the forces in 206 randomly displaced supercells, with Born charges found by perturbation theory with r²SCAN.", "The strongest bonds set the cubic forces' share, which says little of a loosely held atom.", "The carriers' medians are weighted by the heat that each mode carries, and that of the free path needn't be the product of the other two. These medians follow whichever modes still carry the heat, so more scattering can raise them.", "Branches are counted from the lowest at each wavevector.", "The phonons' mesh has 1,694 wavevectors, and a listed mode's share of the heat is that of all its equivalent wavevectors together. The modes nearest Γ also stand for the longer waves that the mesh misses, so their shares, and those of the lowest frequencies, depend on the mesh.", "Tunnelling between branches is in the conductivity, and is left out of the shares of the heat and of the medians.", "The grains' walls are taken to scatter every phonon. The values by axis within one grain include tunnelling.", "Wavevectors q are in the reciprocal axes of the conventional cell.", "The remaining notes are on the crystal's structure and ground state.", "The gap in r²SCAN is typically 20 to 30% too narrow, by our tests."], "structure": {"cell": {"a": 5.597, "c": 10.163}, "sites": [["Cd", "2a", 0, 0, 0], ["Al", "2b", 0, 0, 0.5], ["Al", "2c", 0, 0.5, 0.25], ["S", "8g", 0.2361, 0.2202, 0.6339]], "relaxed_in": "r²SCAN", "starting_structure": "a measured one from the Crystallography Open Database"}, "values": {"conductivity_W_per_m_K": 6.8, "conductivity_by_axis_W_per_m_K": {"a": 6.9, "b": 6.9, "c": 6.4}, "isotopically_pure_conductivity_W_per_m_K": 6.9, "conductivity_in_100_nm_grains_W_per_m_K": 3.0, "conductivity_by_axis_within_one_100_nm_grain_W_per_m_K": {"a": 3.1, "b": 3.1, "c": 3.0}, "frequency_below_which_heat_is_carried_in_100_nm_grains_cm-1": {"50%": 54, "90%": 155}, "percent_of_heat_by_the_lowest_three_branches_in_100_nm_grains": 73, "lattice_thermal_diffusivity_mm2_per_s": 4.3, "isochoric_heat_capacity_MJ_per_m3_K": 1.57, "heat_carriers": {"median_free_path_nm": 140, "median_speed_km_per_s": 2.7, "median_lifetime_ps": 53, "percent_of_heat_capacity_that_carries_half_the_heat": 0.46}, "frequency_below_which_heat_is_carried_cm-1": {"50%": 35, "90%": 107}, "percent_of_heat_by_frequency_cm-1": {"0 to 20": 17, "20 to 40": 42, "40 to 60": 20, "60 to 80": 8, "80 to 100": 2, "100 to 120": 3, "120 to 140": 2, "140 to 160": 1, "over 160": 4}, "percent_of_heat_by_branch": {"1": 34, "2": 28, "3": 26, "4": 2, "5": 2, "6": 3, "7 to 21": 6}, "modes_that_carry_the_most_heat": [{"branch": 1, "at": "q = (1/11, 0, 0)", "equivalent_wavevectors": 4, "frequency_cm-1": 15, "speed_km_per_s": 2.9, "lifetime_ps": 400, "percent_of_heat": 6.0}, {"branch": 3, "at": "q = (1/11, 0, 0)", "equivalent_wavevectors": 4, "frequency_cm-1": 24, "speed_km_per_s": 4.4, "lifetime_ps": 160, "percent_of_heat": 5.7}, {"branch": 3, "at": "q = (0, 0, 1/7)", "equivalent_wavevectors": 2, "frequency_cm-1": 21, "speed_km_per_s": 4.3, "lifetime_ps": 270, "percent_of_heat": 3.7}, {"branch": 3, "at": "q = (1/11, 0, 1/7)", "equivalent_wavevectors": 8, "frequency_cm-1": 35, "speed_km_per_s": 4.6, "lifetime_ps": 56, "percent_of_heat": 3.5}, {"branch": 2, "at": "q = (1/11, 0, 0)", "equivalent_wavevectors": 4, "frequency_cm-1": 17, "speed_km_per_s": 3.1, "lifetime_ps": 200, "percent_of_heat": 3.5}, {"branch": 2, "at": "q = (1/11, 0, 1/7)", "equivalent_wavevectors": 8, "frequency_cm-1": 24, "speed_km_per_s": 3.2, "lifetime_ps": 97, "percent_of_heat": 2.9}, {"branch": 1, "at": "q = (1/11, 0, 1/7)", "equivalent_wavevectors": 8, "frequency_cm-1": 14, "speed_km_per_s": 2.1, "lifetime_ps": 210, "percent_of_heat": 2.7}, {"branch": 3, "at": "q = (1/11, 1/11, 0)", "equivalent_wavevectors": 4, "frequency_cm-1": 36, "speed_km_per_s": 4.5, "lifetime_ps": 67, "percent_of_heat": 2.0}], "heat_capacity_weighted_anharmonic_linewidth_percent_of_frequency": 1.1, "cubic_forces_at_classical_thermal_displacements_percent_of_harmonic": 18, "four_phonon_percent_of_heat_carrying_phonons_scattering": 8, "tunnelling_percent_of_conductivity": 1}, "ground_state": {"method": "r²SCAN", "program": "dft", "energy_above_hull_meV_per_atom": 0, "magnetic_order": "none"}, "notes_on_the_results": {"notes": ["The conductivity would be 9% higher without four-phonon scattering, and unchanged in the relaxation-time approximation.", "Our own correction for the longest sound waves, which phono3py's mesh samples poorly, gives 16% of the conductivity.", "By the fitted force constants, the lowest optical mode at Γ is 91 cm⁻¹, moving the atoms mostly perpendicular to c, with 46% of its kinetic energy on S, 42% on Cd and 11% on Al; and the lowest mode of the waves that double the cell, at q = (1/2, 0, 1/2), is 48 cm⁻¹, moving the atoms mostly along c, with 66% of its kinetic energy on Cd and 25% on S. A mode can be low because its atoms are heavy, so these shares needn't show which atom is held most loosely.", "A separate calculation of its harmonic spectrum, by frozen waves, found no imaginary mode at its own wavevectors."]}, "run_times": {"this_property": ["Drawing of randomly displaced supercells: 1 s on 4 vCPUs (AMD EPYC).", "r²SCAN single point, 34 runs: from 8 s (35 atoms, 12 k-points) to 15 s (35 atoms, 24 k-points) on 16 vCPUs (AMD EPYC), summing to 5.2 min.", "r²SCAN single point, 176 runs: from 10 s (21 atoms, 18 k-points) to 27 s (35 atoms, 9 k-points) on 4 vCPUs (AMD EPYC), summing to 48 min.", "r²SCAN DFPT permittivity and Born charges with their ground state (7 atoms, 4×4×4 k-mesh, further k-points of its own for the field's response): 28 s on 4 vCPUs (AMD EPYC).", "phono3py and FourPhonon, phonon Boltzmann transport with three-phonon scattering and randomly sampled four-phonon processes, after a fit of force constants to given forces (7 atoms, 1,694 three-phonon q-points): 5.5 min on 16 vCPUs (AMD EPYC).", "Together these used 6.1 vCPU-hours."]}}